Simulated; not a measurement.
{"material": "amorphous Mg₀.₇Ta₀.₃O₁.₄₅ on Ge", "family": "amorphous insulators on silicon, germanium and other cubic channels", "design": {"channel": "Ge", "host": "Mg", "guest": "Ta", "share": 0.3, "nitrogen": 0}, "what": "one cell of amorphous Mg₀.₇Ta₀.₃O₁.₄₅", "formula": "Mg33Ta14O68", "method": "Quenched from the melt with the learned potential PET-MAD, which also gave the vibrations, and relaxed with its cell in r²SCAN (our DFT code). The gap with vibrations is from one snapshot, so its difference from the gap at rest is noisy. A gap is at Γ. It passes over one filled level for every 20 anions, and up to as many empty ones that are spread over fewer than ten atoms. The optical permittivity is from r²SCAN in VASP.", "check_against_measurements": {"summary": "This method failed its check, against internal photoemission from one group on 12 channels and photoemission from seven groups on silicon. Between channels, a change in the insulator's conduction edge over the channel's valence edge was 0.68 eV off (root mean square), where 0.5 was allowed and predicting no change gives 0.70. A change of insulator was 0.69 eV off for electrons, against 0.64, and 0.87 for holes, against 0.92. Without silica, both were about twice as far off as predicting no change. Against internal photoemission, the conduction edges of insulators other than silica lay 0.5 eV too low on silicon, on average, and 0.5 eV too high on germanium. Barriers for holes were 0.7 eV too high on average, and Al₂O₃'s and HfO₂'s on silicon 0.9 to 2.3 eV too high. Nine of the alloy channels weren't compared, SiGe among them. The channel's gap, which the barrier for electrons subtracts, is unchecked, as are the density, the permittivity and the bonds.", "properties": {}}, "caveats": ["By our own rule, a cell is partly crystallised if its cations' strongest Bragg peak is over half a perfect crystal's. Glassy ones have 0.15 to 0.4 of it, and some lie between.", "The hybrid's gaps of these glasses can miss those of real films by about 2 eV either way. Silica's is 9.9 eV against a measured 8.9 (Afanas'ev and Stesmans, 2000)."], "quench_ps": 14.7, "partly_crystallised": false, "density_g_cm3": 5.066, "optical_permittivity_zz": 3.222, "gap_ev": {"r2scan": 4.424, "hse06": 5.467, "dielectric_dependent_pbe0": 6.786, "dielectric_dependent_pbe0_with_vibrations": 6.268}, "cations": {"Mg": {"anions_around": 4.848, "median_bond_angstrom": 2.041}, "Ta": {"anions_around": 5.5, "median_bond_angstrom": 1.948}}, "largest_force_left_ev_angstrom": 0.041, "structure_from_learned_potential": {"lattice_angstrom": [[11.308, 0.0, 0.0], [0.0, 11.308, 0.0], [0.0, 0.0, 11.308]], "sites_fractional": [["O", 0.3249, 0.7795, 0.913], ["O", 0.1555, 0.9263, 0.0191], ["O", 0.9126, 0.9244, 0.0437], ["O", 0.7523, 0.5141, 0.6012], ["Mg", 0.2476, 0.5765, 0.3801], ["O", 0.2969, 0.4281, 0.4721], ["O", 0.8124, 0.4223, 0.1391], ["Mg", 0.6347, 0.8785, 0.4596], ["Mg", 0.8012, 0.4329, 0.7502], ["Mg", 0.0728, 0.4599, 0.7035], ["O", 0.9436, 0.1214, 0.248], ["Mg", 0.4197, 0.7976, 0.5889], ["Mg", 0.9282, 0.9359, 0.5956], ["O", 0.6637, 0.2629, 0.4694], ["Mg", 0.2767, 0.2521, 0.4727], ["O", 0.9189, 0.754, 0.6395], ["Mg", 0.9717, 0.1767, 0.4125], ["Ta", 0.7189, 0.6408, 0.2773], ["Mg", 0.2177, 0.3138, 0.86], ["Mg", 0.0088, 0.9334, 0.896], ["O", 0.396, 0.581, 0.2744], ["O", 0.0983, 0.9214, 0.5388], ["O", 0.2769, 0.1217, 0.1628], ["O", 0.9286, 0.5502, 0.8011], ["Mg", 0.076, 0.5941, 0.9109], ["Mg", 0.7405, 0.1197, 0.5438], ["O", 0.585, 0.2497, 0.8833], ["O", 0.7461, 0.9292, 0.5904], ["O", 0.3419, 0.6799, 0.4855], ["O", 0.26, 0.0459, 0.824], ["O", 0.7, 0.9458, 0.1513], ["Mg", 0.2521, 0.7883, 0.095], ["O", 0.0741, 0.7006, 0.4264], ["Ta", 0.3733, 0.9989, 0.3167], ["Ta", 0.8635, 0.2676, 0.1804], ["O", 0.2005, 0.5707, 0.7755], ["Ta", 0.5199, 0.3926, 0.9], ["Mg", 0.9855, 0.7744, 0.0825], ["O", 0.8311, 0.8894, 0.8164], ["O", 0.2989, 0.8785, 0.6763], ["O", 0.6611, 0.5895, 0.1243], ["O", 0.4965, 0.3209, 0.2904], ["O", 0.0152, 0.7568, 0.8891], ["O", 0.1075, 0.7867, 0.2148], ["Mg", 0.9949, 0.6351, 0.2751], ["Ta", 0.7503, 0.8904, 0.0052], ["O", 0.0134, 0.5906, 0.0824], ["O", 0.6449, 0.4973, 0.3402], ["O", 0.4166, 0.1414, 0.4124], ["O", 0.7015, 0.694, 0.7697], ["Ta", 0.2486, 0.0586, 0.9981], ["Ta", 0.1903, 0.0018, 0.6676], ["Mg", 0.5208, 0.94, 0.1016], ["Ta", 0.3361, 0.625, 0.8672], ["O", 0.0947, 0.2976, 0.7479], ["Ta", 0.1316, 0.4538, 0.115], ["O", 0.623, 0.7632, 0.3259], ["O", 0.5882, 0.7276, 0.555], ["O", 0.8945, 0.3267, 0.357], ["O", 0.4712, 0.5744, 0.9608], ["Mg", 0.4407, 0.7358, 0.3398], ["Mg", 0.6353, 0.4062, 0.1858], ["O", 0.3668, 0.3962, 0.8376], ["Mg", 0.6262, 0.6595, 0.9479], ["O", 0.15, 0.1914, 0.9693], ["O", 0.6933, 0.0221, 0.915], ["O", 0.1293, 0.2401, 0.3833], ["O", 0.8536, 0.7102, 0.1953], ["O", 0.4375, 0.6379, 0.7293], ["O", 0.2405, 0.1314, 0.5906], ["O", 0.0156, 0.4748, 0.5488], ["Ta", 0.6105, 0.5949, 0.6477], ["O", 0.8636, 0.2112, 0.0224], ["Mg", 0.0564, 0.3976, 0.4027], ["Mg", 0.3466, 0.5422, 0.5978], ["Mg", 0.9752, 0.1899, 0.6934], ["Mg", 0.3952, 0.5203, 0.1157], ["O", 0.6808, 0.0407, 0.3902], ["O", 0.8008, 0.7142, 0.9679], ["Mg", 0.1208, 0.1738, 0.2245], ["Ta", 0.6809, 0.9608, 0.7435], ["O", 0.3842, 0.861, 0.2037], ["Mg", 0.47, 0.462, 0.394], ["O", 0.9291, 0.9053, 0.3692], ["Mg", 0.8167, 0.9965, 0.2664], ["O", 0.8623, 0.2811, 0.7951], ["O", 0.4097, 0.012, 0.987], ["O", 0.5071, 0.3767, 0.0688], ["Mg", 0.9423, 0.6254, 0.5251], ["Ta", 0.5826, 0.1831, 0.3485], ["O", 0.4497, 0.9007, 0.4296], ["Mg", 0.7436, 0.1872, 0.8814], ["O", 0.2077, 0.9791, 0.3386], ["O", 0.5924, 0.8214, 0.9884], ["Ta", 0.872, 0.7153, 0.7939], ["O", 0.639, 0.4839, 0.8173], ["O", 0.5282, 0.9073, 0.7243], ["O", 0.8494, 0.5898, 0.3824], ["O", 0.0385, 0.3191, 0.1539], ["Mg", 0.9936, 0.2814, 0.9196], ["O", 0.0326, 0.0192, 0.7448], ["O", 0.2799, 0.3825, 0.1321], ["O", 0.5125, 0.4878, 0.5676], ["Mg", 0.7725, 0.4244, 0.4427], ["Mg", 0.4004, 0.2541, 0.1599], ["Mg", 0.8382, 0.5767, 0.069], ["O", 0.0987, 0.4227, 0.9483], ["O", 0.2442, 0.5988, 0.0307], ["O", 0.9101, 0.1151, 0.5541], ["Ta", 0.084, 0.8587, 0.3756], ["O", 0.7014, 0.2271, 0.2237], ["O", 0.1166, 0.5107, 0.2807], ["O", 0.6878, 0.1187, 0.7088], ["O", 0.4967, 0.0767, 0.2181], ["Mg", 0.3929, 0.921, 0.8306]]}, "structure_after_r2scan": {"lattice_angstrom": [[11.37, -0.221, -0.147], [-0.221, 11.414, -0.059], [-0.147, -0.059, 11.178]], "sites_fractional": [["O", 0.3239, 0.7894, 0.9254], ["O", 0.1538, 0.9334, 0.0187], ["O", 0.9127, 0.9196, 0.0556], ["O", 0.7399, 0.5105, 0.6035], ["Mg", 0.2392, 0.5848, 0.3825], ["O", 0.2224, 0.4569, 0.5145], ["O", 0.8093, 0.4185, 0.1289], ["Mg", 0.6446, 0.8744, 0.4566], ["Mg", 0.8592, 0.4263, 0.7087], ["Mg", 0.1199, 0.4576, 0.6553], ["O", 0.9496, 0.1302, 0.2417], ["Mg", 0.429, 0.8, 0.5995], ["Mg", 0.9354, 0.9349, 0.5969], ["O", 0.6814, 0.269, 0.4747], ["Mg", 0.2248, 0.2671, 0.5351], ["O", 0.918, 0.752, 0.6422], ["Mg", 0.9697, 0.1775, 0.41], ["Ta", 0.7226, 0.6379, 0.2699], ["Mg", 0.2062, 0.3055, 0.8445], ["Mg", 0.0053, 0.936, 0.9012], ["O", 0.3964, 0.5721, 0.2873], ["O", 0.1002, 0.9073, 0.542], ["O", 0.2642, 0.1449, 0.1495], ["O", 0.9008, 0.557, 0.8215], ["Mg", 0.0649, 0.5883, 0.8958], ["Mg", 0.7509, 0.1224, 0.5465], ["O", 0.6025, 0.2717, 0.8795], ["O", 0.7554, 0.9228, 0.5915], ["O", 0.3369, 0.6914, 0.4851], ["O", 0.2758, 0.0573, 0.8195], ["O", 0.7082, 0.9498, 0.154], ["Mg", 0.2539, 0.8051, 0.1011], ["O", 0.0764, 0.6907, 0.4259], ["Ta", 0.3884, 0.9923, 0.3396], ["Ta", 0.854, 0.2682, 0.181], ["O", 0.1972, 0.5763, 0.7711], ["Ta", 0.5129, 0.3956, 0.9001], ["Mg", 0.9844, 0.7665, 0.0755], ["O", 0.8344, 0.8949, 0.8256], ["O", 0.3008, 0.8695, 0.6863], ["O", 0.6593, 0.5827, 0.1163], ["O", 0.4924, 0.3166, 0.3023], ["O", 0.0109, 0.7584, 0.8917], ["O", 0.1119, 0.7778, 0.2117], ["Mg", 0.9941, 0.6303, 0.2689], ["Ta", 0.7429, 0.8899, 0.0045], ["O", 0.0068, 0.5845, 0.0717], ["O", 0.6515, 0.4933, 0.3352], ["O", 0.4394, 0.1279, 0.4329], ["O", 0.6933, 0.7121, 0.7629], ["Ta", 0.2455, 0.0666, 0.9946], ["Ta", 0.1994, 0.9919, 0.6701], ["Mg", 0.5189, 0.9391, 0.1127], ["Ta", 0.3289, 0.6388, 0.8714], ["O", 0.1343, 0.292, 0.6862], ["Ta", 0.129, 0.4612, 0.1043], ["O", 0.6304, 0.7567, 0.3216], ["O", 0.5862, 0.7179, 0.5524], ["O", 0.8967, 0.3286, 0.3518], ["O", 0.4549, 0.5744, 0.9643], ["Mg", 0.4464, 0.7317, 0.3478], ["Mg", 0.6341, 0.3996, 0.1818], ["O", 0.3648, 0.3698, 0.8328], ["Mg", 0.6154, 0.6585, 0.9442], ["O", 0.1301, 0.179, 0.9408], ["O", 0.6883, 0.0191, 0.9131], ["O", 0.1245, 0.2517, 0.392], ["O", 0.8566, 0.7055, 0.1902], ["O", 0.4299, 0.6509, 0.7351], ["O", 0.2526, 0.1052, 0.5735], ["O", 0.971, 0.4652, 0.57], ["Ta", 0.6064, 0.5891, 0.6515], ["O", 0.8474, 0.1998, 0.0247], ["Mg", 0.0533, 0.4068, 0.4111], ["Mg", 0.3402, 0.5635, 0.6003], ["Mg", 0.9961, 0.182, 0.6993], ["Mg", 0.3919, 0.5219, 0.1208], ["O", 0.6703, 0.0447, 0.4048], ["O", 0.7914, 0.7191, 0.9682], ["Mg", 0.1209, 0.1991, 0.2248], ["Ta", 0.6858, 0.9561, 0.7406], ["O", 0.3913, 0.8537, 0.2158], ["Mg", 0.4895, 0.4651, 0.3913], ["O", 0.9474, 0.9029, 0.3547], ["Mg", 0.8707, 0.978, 0.2174], ["O", 0.8898, 0.2775, 0.7941], ["O", 0.4017, 0.0102, 0.0002], ["O", 0.4971, 0.378, 0.071], ["Mg", 0.9416, 0.6296, 0.5252], ["Ta", 0.5879, 0.1825, 0.3595], ["O", 0.4661, 0.8918, 0.4435], ["Mg", 0.7472, 0.1902, 0.8714], ["O", 0.2212, 0.9683, 0.3422], ["O", 0.5862, 0.8191, 0.9956], ["Ta", 0.8627, 0.7179, 0.7955], ["O", 0.6118, 0.5105, 0.8209], ["O", 0.5295, 0.9082, 0.7253], ["O", 0.8531, 0.5868, 0.379], ["O", 0.0306, 0.3216, 0.1331], ["Mg", 0.9862, 0.2764, 0.9502], ["O", 0.0427, 0.012, 0.7444], ["O", 0.2717, 0.3896, 0.1362], ["O", 0.491, 0.4898, 0.5676], ["Mg", 0.7795, 0.426, 0.4421], ["Mg", 0.3912, 0.2666, 0.168], ["Mg", 0.8316, 0.5685, 0.0491], ["O", 0.0982, 0.4167, 0.9325], ["O", 0.2356, 0.5974, 0.0276], ["O", 0.92, 0.112, 0.5552], ["Ta", 0.096, 0.8509, 0.3767], ["O", 0.6941, 0.2322, 0.2241], ["O", 0.1114, 0.5078, 0.2754], ["O", 0.6981, 0.114, 0.709], ["O", 0.4925, 0.0715, 0.2279], ["Mg", 0.3995, 0.9279, 0.8383]]}, "run_times": ["r²SCAN and HSE06 on the channel's crystal in our DFT code (8 atoms): 44 s on 16 vCPUs (Intel Xeon).", "melt, quench and vibrations of the glass with PET-MAD, 6 runs (115 atoms): 2,219 to 2,625 s each on 4 vCPUs (AMD EPYC).", "r²SCAN relaxation of the glass in our DFT code, 6 runs (115 atoms): 159 to 523 s each on 16 vCPUs (AMD EPYC).", "levels of the glass in our DFT code, once with HSE06 and twice with dielectric-dependent PBE0, 6 runs (115 atoms): 299 to 588 s each on 16 vCPUs (AMD EPYC).", "melt and quench of the insulator on the channel with PET-MAD, 10 runs (251 atoms): 782 to 1,534 s each on 16 vCPUs (AMD EPYC, Intel Xeon).", "r²SCAN relaxation of the stack in our DFT code, 10 runs (251 atoms): 276 to 658 s each on 16 vCPUs (AMD EPYC, Intel Xeon)."]}